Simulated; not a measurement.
{"formula": "SnS", "space_group": "Cmcm", "property": "surface energy and band edges", "of": {"face": "(0 0 1)", "termination": "SnS, with SnS at 2.83 Å beneath it as cut"}, "method": {"name": "r²SCAN+rVV10 on a slab, with HSE06 for the band edges that are marked so", "program": "dft", "known_error": "In our tests on ten faces, ionisation energies were on average 0.4 eV off in HSE06 and 0.8 in r²SCAN, and up to 1.1 and 1.7 too low (MgO), and seven faces' affinities 0.3 and 0.4 eV off on average, and up to 0.9 and 1.2; the surface energy is untested."}, "notes": ["Layers, chains or molecules can stay where the learned potential left them, with forces under the limit, so the outer atoms' moves are unsure.", "The cut breaks 9.4 Sn–S (2.88 Å) bonds per nm², for the two new faces together.", "The slab is bare and stoichiometric. A learned potential (PET-OMat) chose its cut and starting positions, from which r²SCAN+rVV10 relaxed it, with its middle held. A reconstruction may have been missed.", "The values leave out spin–orbit coupling."], "caution": "Some of these results are doubtful; see the notes after them.", "structure": {"cell": {"a": 3.718, "b": 11.409, "c": 5.657}, "sites": [["Sn", "4c", 0, 0.1469, 0.25], ["S", "4c", 0, 0.8034, 0.25]], "relaxed_in": "r²SCAN+rVV10", "starting_structure": "a calculated one from the Materials Project", "slab": {"atoms": 16, "thickness_A": 22.6, "surface_cell": {"a": 3.72, "b": 6.0, "gamma": 108.0}}}, "values": {"surface_energy_J_per_m2": 0.26, "ionisation_energy_eV": 4.99, "electron_affinity_eV": 4.14, "ionisation_energy_hse06_eV": 5.17, "electron_affinity_hse06_eV": 3.86, "gap_at_face_eV": 0.85, "tensile_surface_stress_averaged_over_directions_N_per_m": 0.0, "outer_atoms_move_out_from_slab_middle_A": {"Sn": -0.02, "S": -0.16}}, "measured": ["Measured on SnS (Pnma): electron affinity 3.65 eV (single crystal, 300 K, XPS and IPES).", "Measured on SnS (Pnma): ionisation energy 4.71 eV (single crystal, 300 K, XPS)."], "ground_state": {"method": "r²SCAN+rVV10", "program": "dft", "energy_above_hull_meV_per_atom": 112, "magnetic_order": "none"}, "notes_on_the_results": {"notes": ["Relaxing moves Sn atoms by up to 1.2 Å, so the values are of a face that has rearranged, and may no longer end as it was cut.", "Another cut of this face gives 0.28 J/m².", "The remaining notes are on the crystal's structure and ground state.", "The crystal lies 112 meV per atom above another structure of this formula, a measured one (COD 8104281) in space group Pnma.", "At its size, the gap in r²SCAN+rVV10 is typically 20 to 40% too narrow, by our tests, and can be under half the real one."]}, "run_times": {"this_property": ["The learned potential PET-OMat, first guess at the structure, which DFT may not use (4 atoms): 12 s on 4 vCPUs (AMD EPYC).", "The learned potential PET-OMat, screening and relaxations of candidate slabs, 3 runs (at most 128 atoms): from 22 s (1 face) to 1.7 min (13 faces) on 16 vCPUs, summing to 2.5 min.", "r²SCAN+rVV10 relaxation in a fixed cell, 10 runs (cell with vacuum): from 6 s (16 atoms, 24 k-points, 2 steps) to 61 s (32 atoms, 12 k-points, 11 steps) on 16 vCPUs, summing to 5.0 min.", "r²SCAN+rVV10 single point, 11 runs: from 8 s (4 atoms, 240 k-points) to 45 s (24 atoms, 10 k-points, cell with vacuum) on 4 vCPUs (Intel Xeon), summing to 3.3 min.", "r²SCAN+rVV10 single point, 8 runs (cell with vacuum): from 7 s (12 atoms, 64 k-points) to 52 s (32 atoms, 24 k-points) on 16 vCPUs (Intel Xeon), summing to 3.1 min.", "r²SCAN+rVV10 single point with band energies, 5 runs (cell with vacuum): from 18 s (16 atoms, 40 k-points, bands at 33 k-points) to 69 s (24 atoms, 32 k-points, bands at 32 k-points) on 16 vCPUs (Intel Xeon), summing to 3.4 min.", "r²SCAN+rVV10 single point with band energies (4 atoms, 144 k-points, bands at 1 k-point): 5 s on 4 vCPUs (Intel Xeon).", "HSE06 single point with band energies (4 atoms, 144 k-points, bands at 3 k-points): 12 s on 16 vCPUs (Intel Xeon).", "HSE06 single point, 5 runs (cell with vacuum): from 19 s (12 atoms, 15 k-points) to 1.7 min (24 atoms, 10 k-points) on 16 vCPUs (Intel Xeon), summing to 3.7 min.", "Together these used 5.0 vCPU-hours.", "These runs were for 5 cuts of its faces together."]}}